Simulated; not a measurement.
{"series": "ZnO with 12 X on cation sites, in a cell of 48 formula units, as a film at +1% strain", "what_changes": "the element X", "about": "These values are gathered from the members' own records, and the series may have further members that aren't given here. A pair of members is compared in the methods that have both. The methods disagree on it if two put it in opposite orders, each by more than any stated margin, and it's otherwise too close to tell if one is within that margin. Signs are counted likewise. A percentage is null where the mean size is within the margin. Agreement between methods doesn't show that they're right.", "quantities": [{"quantity": "the wurtzite phase's gap, in eV", "methods_and_checks": ["DFT, from structures that the learned potential PET-MAD proposed. Each semilocal functional has its own relaxations, and any other method is a single point on those of r²SCAN+rVV10. A film is a bulk cell, strained from its own composition's stress-free wurtzite phase. The gap counts a defect's level. The nearest checks against measurements follow. The HSE06 gap, against AlScN, AlBN, AlYN and ZnMgO films: 12% off on 13 values (mark 10%); the changes are 39% off; 7 of 8 go the right way. This missed our marks."], "members": [{"member": "Be", "r²SCAN+rVV10": 2.09, "r²SCAN": 2.12, "PBEsol": 1.56, "LDA": 1.69, "HSE06": 3.41}, {"member": "Ca", "r²SCAN+rVV10": 1.87, "r²SCAN": 1.9, "PBEsol": 1.4, "LDA": 1.5, "HSE06": 3.12}, {"member": "Cd", "r²SCAN+rVV10": 0.78, "r²SCAN": 0.83, "PBEsol": 0.33, "LDA": 0.38, "HSE06": 2.02}], "agreement": {"margin": 0.03, "all methods": {"on_each_member's_sign": {"agree": 3, "disagree": 0}, "on_each_pair's_order": {"agree": 3, "disagree": 0}}, "r²SCAN against r²SCAN+rVV10": {"on_each_member's_sign": {"agree": 3, "disagree": 0}, "on_each_pair's_order": {"agree": 3, "disagree": 0}, "mean_difference": 0.0367, "mean_absolute_difference_as_percent_of_the_mean_size": 2.3, "mean_absolute_difference_in_changes_between_members_as_percent_of_their_mean_size": 1.5}, "PBEsol against r²SCAN+rVV10": {"on_each_member's_sign": {"agree": 3, "disagree": 0}, "on_each_pair's_order": {"agree": 3, "disagree": 0}, "mean_difference": -0.483, "mean_absolute_difference_as_percent_of_the_mean_size": 30.6, "mean_absolute_difference_in_changes_between_members_as_percent_of_their_mean_size": 6.1}, "LDA against r²SCAN+rVV10": {"on_each_member's_sign": {"agree": 3, "disagree": 0}, "on_each_pair's_order": {"agree": 3, "disagree": 0}, "mean_difference": -0.39, "mean_absolute_difference_as_percent_of_the_mean_size": 24.7, "mean_absolute_difference_in_changes_between_members_as_percent_of_their_mean_size": 2.3}, "HSE06 against r²SCAN+rVV10": {"on_each_member's_sign": {"agree": 3, "disagree": 0}, "on_each_pair's_order": {"agree": 3, "disagree": 0}, "mean_difference": 1.27, "mean_absolute_difference_as_percent_of_the_mean_size": 80.4, "mean_absolute_difference_in_changes_between_members_as_percent_of_their_mean_size": 6.1}}}, {"quantity": "the barrier to uniform reversal by the layered hexagonal structure, in meV per formula unit", "methods_and_checks": ["DFT, from structures that the learned potential PET-MAD proposed. Each semilocal functional has its own relaxations, and any other method is a single point on those of r²SCAN+rVV10. A film is a bulk cell, strained from its own composition's stress-free wurtzite phase. A barrier is its top over the starting state, so it leaves out the larger climb from any lower structure on the way. Barriers have no measured values. The nearest checks against measurements follow, for r²SCAN+rVV10. The steepest slope of a uniform reversal's energy against its polarisation, in stress-free cells, against alloy films' coercive fields: 4.0 times as large on 9 values (mark 50%). This missed our marks. In clamped AlScN it's 6 times. Films switch by nuclei and moving walls. That slope's relative changes, against those of coercive fields: the changes are 39% off; 12 of 14 go the right way. This met our marks."], "members": [{"member": "Be", "r²SCAN+rVV10": 206.4, "r²SCAN": 198.8, "PBEsol": 205.5, "LDA": 226.5, "HSE06": 208.8}, {"member": "Ca", "r²SCAN+rVV10": 121.8, "r²SCAN": 129.4, "PBEsol": 130.9, "LDA": 134.9, "HSE06": 157.3}, {"member": "Cd", "r²SCAN+rVV10": 179.9, "r²SCAN": 181.9, "PBEsol": 183.2, "LDA": 196.9, "HSE06": 217.2}], "agreement": {"margin": 2.0, "all methods": {"on_each_member's_sign": {"agree": 3, "disagree": 0}, "on_each_pair's_order": {"agree": 2, "disagree": 1}}, "r²SCAN against r²SCAN+rVV10": {"on_each_member's_sign": {"agree": 3, "disagree": 0}, "on_each_pair's_order": {"agree": 3, "disagree": 0}, "mean_difference": 0.667, "mean_absolute_difference_as_percent_of_the_mean_size": 3.4, "mean_absolute_difference_in_changes_between_members_as_percent_of_their_mean_size": 18.0}, "PBEsol against r²SCAN+rVV10": {"on_each_member's_sign": {"agree": 3, "disagree": 0}, "on_each_pair's_order": {"agree": 3, "disagree": 0}, "mean_difference": 3.83, "mean_absolute_difference_as_percent_of_the_mean_size": 2.6, "mean_absolute_difference_in_changes_between_members_as_percent_of_their_mean_size": 11.8}, "LDA against r²SCAN+rVV10": {"on_each_member's_sign": {"agree": 3, "disagree": 0}, "on_each_pair's_order": {"agree": 3, "disagree": 0}, "mean_difference": 16.7, "mean_absolute_difference_as_percent_of_the_mean_size": 9.9, "mean_absolute_difference_in_changes_between_members_as_percent_of_their_mean_size": 8.3}, "HSE06 against r²SCAN+rVV10": {"on_each_member's_sign": {"agree": 3, "disagree": 0}, "on_each_pair's_order": {"agree": 2, "disagree": 1}, "mean_difference": 25.1, "mean_absolute_difference_as_percent_of_the_mean_size": 14.8, "mean_absolute_difference_in_changes_between_members_as_percent_of_their_mean_size": 41.3}}}, {"quantity": "the barrier on the lowest free path found, in meV per formula unit", "methods_and_checks": ["DFT, from structures that the learned potential PET-MAD proposed. Each semilocal functional has its own relaxations, and any other method is a single point on those of r²SCAN+rVV10. A film is a bulk cell, strained from its own composition's stress-free wurtzite phase. A barrier is its top over the starting state, so it leaves out the larger climb from any lower structure on the way. On a free path the rows of atoms needn't reverse in step, so its barrier depends on the cell's size. The main method is r²SCAN+rVV10. The other methods have only the saddle that is highest in the main one. Barriers have no measured values. The nearest checks against measurements follow, for r²SCAN+rVV10. The steepest slope of a uniform reversal's energy against its polarisation, in stress-free cells, against alloy films' coercive fields: 4.0 times as large on 9 values (mark 50%). This missed our marks. In clamped AlScN it's 6 times. Films switch by nuclei and moving walls. That slope's relative changes, against those of coercive fields: the changes are 39% off; 12 of 14 go the right way. This met our marks."]}, {"quantity": "the polarisation that reverses by the layered hexagonal structure, in μC/cm²", "methods_and_checks": ["DFT, from structures that the learned potential PET-MAD proposed. Each semilocal functional has its own relaxations, and any other method is a single point on those of r²SCAN+rVV10. A film is a bulk cell, strained from its own composition's stress-free wurtzite phase. The nearest checks against measurements follow, for r²SCAN+rVV10. The polarisation, against the remanent one of AlScN, AlBN, AlYN, AlGdN, GaScN and ZnMgO films: 7% off on 15 values (mark 10%); the changes are 37% off; 6 of 6 go the right way. This met our marks."], "members": [{"member": "Be", "r²SCAN+rVV10": 88.5, "r²SCAN": 88.1, "PBEsol": 88.9, "LDA": 91.2}, {"member": "Ca", "r²SCAN+rVV10": 64.4, "r²SCAN": 65.0, "PBEsol": 66.9, "LDA": 67.7}, {"member": "Cd", "r²SCAN+rVV10": 74.3, "r²SCAN": 74.1, "PBEsol": 75.3, "LDA": 77.3}], "agreement": {"margin": 0.3, "all methods": {"on_each_member's_sign": {"agree": 3, "disagree": 0}, "on_each_pair's_order": {"agree": 3, "disagree": 0}}, "r²SCAN against r²SCAN+rVV10": {"on_each_member's_sign": {"agree": 3, "disagree": 0}, "on_each_pair's_order": {"agree": 3, "disagree": 0}, "mean_difference": 0.0, "mean_absolute_difference_as_percent_of_the_mean_size": 0.5, "mean_absolute_difference_in_changes_between_members_as_percent_of_their_mean_size": 4.1}, "PBEsol against r²SCAN+rVV10": {"on_each_member's_sign": {"agree": 3, "disagree": 0}, "on_each_pair's_order": {"agree": 3, "disagree": 0}, "mean_difference": 1.3, "mean_absolute_difference_as_percent_of_the_mean_size": 1.7, "mean_absolute_difference_in_changes_between_members_as_percent_of_their_mean_size": 8.7}, "LDA against r²SCAN+rVV10": {"on_each_member's_sign": {"agree": 3, "disagree": 0}, "on_each_pair's_order": {"agree": 3, "disagree": 0}, "mean_difference": 3.0, "mean_absolute_difference_as_percent_of_the_mean_size": 4.0, "mean_absolute_difference_in_changes_between_members_as_percent_of_their_mean_size": 2.5}}}]}